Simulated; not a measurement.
{"formula": "Na2HgNiF7", "space_group": "Imma", "property": "altermagnetism and spin splitting", "method": {"name": "r²SCAN+U (U = 2.4 eV on Ni)", "program": "dft", "known_error": "Its classing of a given order agreed with a second analysis for all 137 antiferromagnets in our tests, so it is as sure as the calculated order and structure."}, "notes": ["The values leave out spin–orbit coupling.", "The remaining notes are on the crystal's structure and ground state.", "In our tests on five chlorides and bromides, the gap in r²SCAN with a U was up to 1.5 eV too narrow. We have tested no fluoride, whose gap may be several eV too narrow.", "r²SCAN+U can choose the wrong magnetic order, or give one to a crystal that really has none."], "caution": "Some of these results are doubtful; see the notes after them.", "values": {"is_altermagnet": false, "largest_spin_moment_within_a_sphere_μB": 0.91, "best_other_order_less_best_altermagnet_meV_per_magnetic_atom": -0.4}, "structure": {"cell": {"a": 7.795, "b": 10.398, "c": 7.092}, "sites": [["Na", "4a", 0, 0, 0], ["Na", "4c", 0.25, 0.25, 0.25], ["Hg", "4b", 0, 0, 0.5], ["Ni", "4d", 0.25, 0.25, 0.75], ["F", "4e", 0, 0.25, 0.6942], ["F", "8h", 0, 0.1154, 0.2658], ["F", "16j", 0.2245, 0.1284, 0.9312]], "relaxed_in": "r²SCAN+U (U = 2.4 eV on Ni)", "starting_structure": "a guess, made by putting other elements into another crystal's structure, and relaxing or resizing it with learned potentials"}, "ground_state": {"method": "r²SCAN+U", "program": "dft", "energy_above_hull_meV_per_atom": 0, "magnetic_order": "antiferromagnetic"}, "notes_on_the_results": {"notes": ["In the calculated order, spins are opposed in all of the Ni–Ni pairs at 3.90 Å. The real crystal's pattern can be another.", "It isn't an altermagnet, since a translation takes one spin's atoms to the other's, which makes the two spins' bands the same at every k-point. Of the orders that were searched, the best altermagnet lies within 0.5 meV per Ni of it, which is too close to rank. That compares the best order of each sort on the structure and k-points of the search's rougher runs, and so leaves out what each gains by relaxing."]}}